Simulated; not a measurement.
{"formula": "La3Rh2Cu4", "space_group": "C2/m", "property": "orbital make-up of the electronic states", "method": {"name": "r²SCAN, with Löwdin's projections of the states", "program": "our DFT code", "known_error": "In our tests on 61 crystals, our DFT code and VASP agreed within 0.05 eV on a centre and 1 point on a share nine times in ten, but another choice of orbitals often changes a share by 10 to 60% of itself, and typically moves a centre by 0.1 eV, or by 0.3 for an early metal's d and 0.7 for a metal's p."}, "notes": ["Our DFT code projects the states on free atoms' orbitals, made orthogonal by Löwdin's method, and our own script averages over energy, so counts and shares are approximate.", "A shell's centre is the mean energy of the middle 80% of its filled states, over all its element's atoms, and its marks are the means around their 10% and 90% points. Its count includes its share of the bonds, so a formally empty shell has one too.", "Energies are from the Fermi level, and states are counted down to −12 eV, or −17 for La 5d. A shell may have gaps between its marks, so its centre is a mean and needn't be a level. Weight in a distant band can pull a mark far out, and the centre too.", "Densities of states are of both spins, and are converged to about 5%, except beside narrow peaks and in dips. Those at the Fermi level are averaged over about 0.1 eV, so beside a steep edge they take in its tail.", "The rest of the states lies in shells that aren't named, such as most elements' outer s, or in no orbital, as between the atoms. Most metals' empty p shells aren't projected on, so their neighbours' counts and shares take in part of that weight.", "The d shell of La is wide enough to take in part of the neighbours' states, so its weight in the filled states and at the Fermi level can be too high.", "The f shell of La is empty in the free atom, so its count is mixed in from other states, and its weight in the filled states and at the Fermi level depends much on the projection."], "values": {"filled_shells": {"La 5d": {"electrons_per_atom": 2.2, "centre_eV": -2.47, "lower_mark_eV": -4.5, "upper_mark_eV": -0.4}, "La 4f": {"electrons_per_atom": 0.2, "centre_eV": -2.0, "lower_mark_eV": -3.7, "upper_mark_eV": -0.4}, "Rh 4d": {"electrons_per_atom": 8.5, "centre_eV": -2.2, "lower_mark_eV": -3.7, "upper_mark_eV": -1.1}, "Cu 3d": {"electrons_per_atom": 9.7, "centre_eV": -3.07, "lower_mark_eV": -3.8, "upper_mark_eV": -1.9}}, "states_at_the_fermi_level_per_eV_per_atom": 0.46, "mean_states_per_eV_per_atom_in_ranges_from_the_fermi_level": {"−1.5 to 0 eV": 0.63, "−0.3 to 0 eV": 0.48, "0 to 0.3 eV": 0.57, "0 to 1.5 eV": 0.76}, "shares_at_the_fermi_level_percent": {"La 5d": 44, "Rh 4d": 17, "Cu 3d": 9, "La 4f": 4, "the rest": 26}, "states_at_the_fermi_level_per_eV_per_atom_of_its_element": {"La 5d": 0.61, "La 4f": 0.049, "Rh 4d": 0.35, "Cu 3d": 0.095}}, "structure": {"cell": {"a": 11.045, "b": 4.2, "c": 8.455, "beta": 107.48}, "sites": [["La", "2a", 0, 0, 0], ["La", "4i", 0.3229, 0, 0.3446], ["Rh", "4i", 0.388, 0, 0.7297], ["Cu", "4i", 0.0413, 0, 0.383], ["Cu", "4i", 0.2748, 0, 0.9469]], "relaxed_in": "r²SCAN", "starting_structure": "a calculated one from the Alexandria database"}, "ground_state": {"method": "r²SCAN", "program": "our DFT code", "energy_above_hull_meV_per_atom": 52, "magnetic_order": "none"}, "notes_on_the_results": {"notes": ["Within 1.5 eV of the Fermi level the density of states, per eV and atom and averaged over about 0.1 eV, is highest (1.88) at the lower end of that range. Within 1.5 eV of the Fermi level it is lowest (0.38) at −1.10 eV."]}, "run_times": {"this_property": ["Our DFT code, r²SCAN single point with density of states (9 atoms, 405 k-points, 2,312-point k-mesh for the density of states): 48 s on 16 vCPUs (AMD EPYC)."]}}